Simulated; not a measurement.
{"formula": "Eu2(CO3)2(C2O4)·2H2O", "space_group": "Amm2", "property": "a calculation that gave no result", "of": {"calculation": "an absorption spectrum", "settings": {"gap": "HSE06", "wavelength": 589, "thickness": 500}}, "method": {"name": "an absorption spectrum, for the crystal as relaxed in r²SCAN", "program": "dft"}, "notes": ["The remaining notes are on the crystal's structure and ground state.", "r²SCAN puts Eu's filled 4f levels too high, which narrows the gap of a compound of divalent Eu or closes it, and its volume can be 5% too small. It also binds trivalent Eu too weakly, by about 0.6 eV for each Eu atom beyond its usual error, in our test against measurement.", "Beside the open 4f shell of trivalent Ce, Eu or Yb, the gap in r²SCAN usually opens at the 4f levels, and was 4 to 8 times too narrow in our tests on five oxides.", "r²SCAN can choose the wrong magnetic order, or give one to a crystal that really has none."], "caution": "The crystal's structure or ground state is in some doubt; see the notes after the results.", "structure": {"cell": {"a": 4.841, "b": 15.294, "c": 7.972}, "sites": [["Eu", "4d", 0, 0.2078, 0], ["H", "4d", 0, 0.0977, 0.4013], ["H", "4d", 0, 0.0975, 0.6038], ["C", "2a", 0, 0, 0.101], ["C", "2a", 0, 0, 0.9054], ["C", "4e", 0.5, 0.2289, 0.1906], ["O", "4d", 0, 0.0732, 0.1717], ["O", "4d", 0, 0.0731, 0.8341], ["O", "4d", 0, 0.1333, 0.5028], ["O", "4e", 0.5, 0.1872, 0.0493], ["O", "8f", 0.2665, 0.2492, 0.2525]], "relaxed_in": "r²SCAN", "starting_structure": "a measured one from the Crystallography Open Database"}, "ground_state": {"method": "r²SCAN", "program": "dft", "energy_above_hull_meV_per_atom": 15, "magnetic_order": "ferrimagnetic"}, "notes_on_the_results": {"notes": ["The electrons settled in another state when the spectrum was calculated.", "The remaining notes are on the crystal's structure and ground state.", "Its Eu has a moment of about 6 μB, which marks it as trivalent, or nearly so. The real trivalent ion has no moment in its ground state, since its orbital moment, which is left out here, cancels its spin. r²SCAN also puts its one empty majority-spin 4f level at or just above the Fermi level, which closes any real gap or makes it far too narrow.", "Its opposed Eu moments are equal, as in an antiferromagnet, and it counts as ferrimagnetic only because the cell that was calculated lacks the symmetry that relates their sites in the structure that is given.", "In its magnetic order, a distortion shifts atoms by up to 0.10 Å, which is averaged out in the structure that is given."]}, "run_times": {"this_calculation": ["r²SCAN single point with independent-particle optics (44 atoms, 96 k-points, 1 k-point for the optics, 98 empty bands, spin-polarised): 10 min on 16 vCPUs (AMD EPYC)."]}}